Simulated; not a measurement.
{"formula": "Bi2Se3", "space_group": "R-3m", "property": "the elastic constants, and the bulk, shear and Young's moduli", "method": {"name": "small strains, starting from the crystal as relaxed in rVV10", "program": "VASP 6.6.1", "run_in": "rVV10", "as_run": ["VASP strained the relaxed crystal, in rVV10."], "by_quantity": ["bulk modulus: rVV10, Hill's mean"], "in_general": "The cell is strained slightly along each independent direction, its atoms are relaxed, and the elastic constants are read from the stresses, in the ground state's own method and magnetic order. The moduli are Hill's means for a dense polycrystal at 0 K. They say how a perfect crystal gives at first, and nothing of when it yields or breaks. Our DFT code, VASP or ABINIT gives the forces and stresses, and our own scripts fit the constants to them. Outside our DFT code they also relax the atoms, and they correct VASP's stress for its cutoff."}, "notes": ["VASP strained the relaxed crystal, in rVV10."], "values": {"bulk_modulus_in_GPa": 38, "shear_modulus_in_GPa": 21, "Young's_modulus_in_GPa": 54}, "structure": {"cell": {"a": 4.238, "c": 29.048}, "sites": [["Bi", "6c", 0, 0, 0.4009], ["Se", "3a", 0, 0, 0], ["Se", "6c", 0, 0, 0.2112]], "relaxed_in": "rVV10", "starting_structure": "a measured one from the Crystallography Open Database"}, "notes_on_the_results": {"notes": ["Elastic constants in GPa (atoms relaxed under strains of about 1%, x along a and y in the plane of a and b): C₁₁ = 80.8, C₁₂ = 24.0, C₁₃ = 24.6, C₃₃ = 44.4, C₄₄ = 23.0, C₁₄ = −11.5.", "A polycrystal, by Hill's mean: bulk modulus 37.7 GPa, shear modulus 21.3 GPa, Young's modulus 53.7 GPa, Poisson's ratio 0.26."]}, "run_times": {"this_calculation": ["The learned potential PET-OMat, finite-difference Hessian to precondition DFT's relaxation, 5 runs (5 atoms): 7 to 12 s each on 4 vCPUs (Intel Xeon), summing to 45 s.", "VASP, rVV10 relaxation in a fixed cell for the elastic constants, 5 runs (5 atoms, 16×16×16 k-mesh): from 6.9 min (2 steps) to 46 min (3 steps) on 16 vCPUs, summing to 2.9 h.", "VASP, rVV10 single point for the elastic constants (5 atoms, 16×16×16 k-mesh): 4.0 min on 16 vCPUs (Intel Xeon).", "Together these used 47 vCPU-hours."]}}